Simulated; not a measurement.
{"formula": "LiCr2TiO6", "space_group": "P1", "property": "band gap", "method": {"name": "HSE06, without phonons or spin–orbit coupling", "program": "dft", "known_error": "In our tests on 44 magnetic insulators of 3d metals, HSE06 missed the measured gap, mostly an edge of absorption, by 0.7 eV on average, and was usually too wide."}, "notes": ["The least direct gap is taken within one spin.", "HSE06's band edges were sought on its k-mesh, at points where the ground state's bands lie at or near their edges, and where its own levels pointed to a narrower gap. So a place that symmetry doesn't fix is usually taken from those bands, and is only rough.", "HSE06 can hold up moments and open a false gap in a compound that is really a metal, as many with one d electron or a mixed valence are.", "Coordinates of k are in the reciprocal axes of the conventional cell.", "The remaining notes are on the crystal's structure and ground state.", "r²SCAN+U can choose the wrong magnetic order, or give one to a crystal that really has none."], "caution": "The crystal's structure or ground state is in some doubt; see the notes after the results.", "values": {"band_gap_eV": 1.89, "gap_type": "indirect", "valence_top_at": "zone-boundary point k = (0, 0.5, −0.5)", "conduction_bottom_at": "zone-boundary point k = (0.5, −0.5, 0)", "least_direct_gap_eV": 2.07, "least_direct_gap_at": "near k = (0.26, −0.57, 0.36)", "sizes_of_the_largest_moments_within_atomic_spheres_μB": {"Cr": 2.42}}, "structure": {"cell": {"a": 4.934, "b": 4.95, "c": 5.304, "alpha": 91.1, "beta": 116.58, "gamma": 119.17}, "sites": [["Li", "1a", 0, 0, 0], ["Cr", "1a", 0.5739, 0.7922, 0.3636], ["Cr", "1a", 0.582, 0.2943, 0.8733], ["Ti", "1a", 0.9925, 0.4886, 0.4841], ["O", "1a", 0.079, 0.1912, 0.6472], ["O", "1a", 0.0804, 0.4143, 0.1627], ["O", "1a", 0.4506, 0.8826, 0.6452], ["O", "1a", 0.4921, 0.0674, 0.1695], ["O", "1a", 0.7373, 0.6681, 0.1654], ["O", "1a", 0.7502, 0.5611, 0.6433]], "relaxed_in": "r²SCAN+U (U = 1 eV on Cr and 1.4 eV on Ti)", "starting_structure": "a calculated one from the Alexandria database"}, "ground_state": {"method": "r²SCAN+U", "program": "dft", "energy_above_hull_meV_per_atom": 68, "band_gap_eV": 0.46, "magnetic_order": "ferromagnetic", "kind_of_order_is_decided_in_this_method": false}, "notes_on_the_results": {"notes": ["Both edges belong to the majority spin.", "The remaining notes are on the crystal's structure and ground state.", "The magnetic order is undecided, since the lowest states are too close to rank with confidence.", "The gap depends on the order: in r²SCAN+U and on the same k-points, another state, with opposed spins and no net moment, has a gap that is 0.34 eV wider."]}, "run_times": {"this_property": ["HSE06 single point with band energies (10 atoms, 80 k-points, bands at 10 k-points, spin-polarised): 23 s on 16 vCPUs (AMD EPYC)."]}}